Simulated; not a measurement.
{"formula": "YPt2Sn2", "space_group": "P4/nmm", "property": "Mössbauer parameters", "of": {"nucleus": "119Sn"}, "method": {"name": "r²SCAN", "program": "dft", "known_error": "In our tests its isomer shifts missed 27 measured ones by 0.12 mm/s on average, and its splittings were typically a quarter off, and too large for tin(II)."}, "notes": ["The parameters are for atoms at rest. Velocities are for the γ ray of 23.87 keV. The splitting has the sign of eQVzz, for the excited level's tabulated quadrupole moment Q of −132 mb (Stone, IAEA, INDC(NDS)-0833, 2021). A site's number counts its element's sites in the structure's order.", "The isomer shift is against CaSnO₃ or SnO₂, from the density at the nucleus by a straight line that is fitted to the measured shifts of 27 sites. How well it ranks similar crystals hasn't been tested.", "Spin–orbit coupling is left out, which can move the gradients at and beside Pt and Sn. In our tests it moved some heavy elements' by next to nothing, and Bi's in Bi₂Se₃ by over half."], "caution": "The crystal's structure or ground state is in some doubt; see the notes after the results.", "structure": {"origin_choice": 2, "cell": {"a": 4.466, "c": 10.906}, "sites": [["Y", "2c", 0.25, 0.25, 0.2326], ["Pt", "2a", 0.75, 0.25, 0], ["Pt", "2c", 0.25, 0.25, 0.6339], ["Sn", "2b", 0.75, 0.25, 0.5], ["Sn", "2c", 0.25, 0.25, 0.8687]], "relaxed_in": "r²SCAN", "starting_structure": "a calculated one from the Open Quantum Materials Database"}, "values": {"sites": {"Sn1": {"isomer_shift_mm_per_s": 1.5, "quadrupole_splitting_mm_per_s": 0.56, "Vzz_1e21_V_per_m2": -6.73, "asymmetry": 0, "Vzz_axis": "along c"}, "Sn2": {"isomer_shift_mm_per_s": 1.45, "quadrupole_splitting_mm_per_s": 0.21, "Vzz_1e21_V_per_m2": -2.48, "asymmetry": 0, "Vzz_axis": "along c (towards a neighbouring Pt)"}}, "mean_isomer_shift_mm_per_s": 1.48}, "ground_state": {"method": "r²SCAN", "program": "dft", "energy_above_hull_meV_per_atom": 123, "magnetic_order": "none"}, "notes_on_the_results": {"notes": ["By Löwdin's projections, Sn1's valence shell holds 1.36 s and 2.84 p electrons, of which the p orbital along the axis of Vzz holds 1.07 electrons, and the two across it 0.88 each on average; Sn2's valence shell holds 1.37 s and 3.01 p electrons, of which the p orbital along the axis of Vzz holds 0.97 electrons, and the two across it 1.02 each on average. These counts move charge from anions to cations, so they compare only between sites with like neighbours, and to about 0.03 electron. In our tests an imbalance of under 0.2 electron followed the gradient poorly. In a few test crystals an s electron was worth about +3.6 mm/s of shift, and a p electron −0.4.", "The remaining notes are on the crystal's structure and ground state.", "Another structure of this formula, one built by analogy with a form of YPt₂Ge₂, in space group P2_1/m, lies 9 meV per atom below the crystal."]}, "run_times": {"this_property": ["r²SCAN single point with electric field gradients (10 atoms, 1,960 k-points): 19 s on 16 vCPUs (Intel Xeon).", "r²SCAN single point with electric field gradients (10 atoms, 784 k-points): 32 s on 4 vCPUs (Intel Xeon).", "r²SCAN single point (10 atoms, 384 k-points): 46 s on 4 vCPUs (Intel Xeon).", "Together these used 10 vCPU-minutes."]}}